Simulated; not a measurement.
{"formula": "YCu6O8Br", "space_group": "Fm-3m", "property": "relaxed structure and formation energy", "method": {"name": "r²SCAN", "program": "dft", "known_error": "On oxides and halides in our tests, it missed measured formation enthalpies by 0.07 eV per atom and volumes by 1% on average. Its competing phases and elements may have used any of our builds. Put on one zero, their energies agreed within 0.13 meV per atom in nine of ten, but about one magnetic run in fifty ended in another state."}, "notes": ["A learned potential took the relaxation's first steps, and DFT finished it. No distortion of lower symmetry was looked for, except any that an order of spins or orbitals brings, so the crystal may be unstable against one.", "The hull is built from a list of measured and predicted phases of these elements, in the same method. Most of those were relaxed by a learned potential and then loosely by DFT, which in a few left the potential's cell as it was.", "In our tests the cohesive energies of 22 transition metals missed by 0.4 eV per atom on average, and a compound carries its elements' errors in proportion.", "The states at the Fermi level are averaged over about 0.1 eV.", "Our list of phases has no other structure of this formula, so none was compared.", "Without a U, r²SCAN can turn an insulating oxide or halide with moments into a metal.", "r²SCAN can give a metal moments that are too large, or that the real one lacks, and can choose the wrong order."], "values": {"formation_energy_eV_per_atom": -1.261, "energy_above_hull_meV_per_atom": 0, "cohesive_energy_eV_per_atom": 4.48, "band_gap_eV": 0.0, "states_at_fermi_level_per_eV_per_atom": 0.11, "unenhanced_sommerfeld_coefficient_mJ_per_K2_per_mol_of_atoms": 0.27, "density_g_per_cm3": 5.79, "volume_Å3_per_atom": 12.16, "magnetic_order": "ferrimagnetic", "kind_of_order_is_decided_in_this_method": true, "net_moment_μB_per_formula_unit": 2.0, "dimensions_of_bonding": 3, "is_polar": false, "nearest_neighbours_Å": {"Cu–O": 1.91, "Y–O": 2.3, "Cu–Br": 3.25}, "neighbours": {"Y": "8 O at 2.30 Å [YO₈ cube]", "Cu": "4 O at 1.91 Å, 8 Cu at 3.25 Å, 2 Y at 3.25 Å and 2 Br at 3.25 Å", "Br": "12 Cu at 3.25 Å", "O": "3 Cu at 1.91 Å and 1 Y at 2.30 Å"}, "lowest_mixture_of_other_formulas": [{"formula": "CuO", "space_group": "C2/c", "share_of_atoms": 0.5, "formation_energy_eV_per_atom": -0.771, "structure_is_from": "the Materials Project"}, {"formula": "YCu2O4", "space_group": "C2/c", "share_of_atoms": 0.438, "formation_energy_eV_per_atom": -1.91, "structure_is_from": "the Materials Project"}, {"formula": "Br2", "share_of_atoms": 0.062}], "energy_above_that_mixture_meV_per_atom": -40}, "structure": {"cell": {"a": 9.197}, "sites": [["Y", "4a", 0, 0, 0], ["Cu", "24d", 0, 0.25, 0.25], ["Br", "4b", 0.5, 0.5, 0.5], ["O", "32f", 0.1446, 0.1446, 0.1446]], "relaxed_in": "r²SCAN", "before_relaxation": {"source": "a guess, made by putting other elements into another crystal's structure, and relaxing or resizing it with learned potentials", "space_group": "Fm-3m", "cell": {"a": 9.194}, "sites": [["Y", "4a", 0, 0, 0], ["Cu", "24d", 0, 0.25, 0.25], ["Br", "4b", 0.5, 0.5, 0.5], ["O", "32f", 0.145, 0.145, 0.145]]}}, "notes_on_the_results": {"notes": ["Through its 8 O, Y shares edges with 12 Cu. Through its 2 Br and 4 O, Cu shares edges with 2 Y and 8 Cu, and corners with 14 Cu (Cu–Br–Cu 90 to 180°).", "The formation energy is relative to hcp Y (ferromagnetic in r²SCAN, unlike the real metal; the moments lower that metal by about 40 meV per Y atom), fcc Cu, solid Br₂ and O₂ molecules.", "The relaxed crystal is itself among the listed phases, one built by analogy with a form of YCu₆ClO₈.", "In its magnetic order, a distortion strains the crystal by up to 0.3% and shifts atoms by up to 0.03 Å, which is averaged out in the structure that is given. Before that averaging, 5/6 of Cu has 4 O (2 at 1.90 and 2 at 1.91 Å) and 1/6 has 4 O at 1.94 Å."]}, "run_times": {"relaxation_and_ground_state": ["The learned potential PET-MAD, first guess at the structure, which DFT may not use (16 atoms): 15 s on 4 vCPUs (AMD EPYC).", "r²SCAN single point, 8 runs (16 atoms): from 8 s (5×5×5 k-mesh, light settings) to 34 s (5×5×5 k-mesh, spin-polarised, light settings) on 4 vCPUs (Intel Xeon), summing to 2.4 min.", "r²SCAN single point, 8 runs (spin-polarised, light settings): from 7 s (16 atoms, 5×5×5 k-mesh) to 1.7 min (32 atoms, 64 k-points) on 16 vCPUs, summing to 3.3 min.", "r²SCAN relaxation, 10 runs (spin-polarised): from 13 s (16 atoms, 8×8×8 k-mesh, 3 steps) to 6.6 min (32 atoms, 256 k-points, 2 steps) on 16 vCPUs, summing to 12 min.", "r²SCAN single point with band energies, 5 runs (16 atoms, 8×8×8 k-mesh, spin-polarised): from 15 s (bands at 9 k-points) to 37 s (bands at 176 k-points) on 16 vCPUs, summing to 2.2 min.", "Together these used 4.8 vCPU-hours."]}}